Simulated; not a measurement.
{"formula": "La2NiCuCd4", "space_group": "Amm2", "property": "plasma frequency and Fermi velocity", "method": {"name": "r²SCAN", "program": "The DFT code and BoltzTraP2 26.3.1", "known_error": "In our tests on 28 metals, its plasma frequencies missed the measured ones by 13% in the median and were mostly too high, most of all in the magnets Fe and FeSn, at 1.7 and 2.6 times the measured."}, "notes": ["BoltzTraP2 interpolated the bands from 1328 irreducible k-points. The sums over the Fermi surface are at 300 K, without spin–orbit coupling. The plasma frequency is Drude's, unscreened. All electrons are taken to have one mean free path λ, which isn't calculated. Correlations that make electrons heavier are left out."], "structure": {"cell": {"a": 8.025, "b": 4.431, "c": 9.91}, "sites": [["La", "2a", 0, 0, 0], ["La", "2b", 0.5, 0, 0.1146], ["Ni", "2a", 0, 0, 0.2661], ["Cu", "2b", 0.5, 0, 0.8264], ["Cd", "4c", 0.1947, 0, 0.7048], ["Cd", "4c", 0.2998, 0, 0.4041]], "relaxed_in": "r²SCAN", "starting_structure": "a calculated one from the Open Quantum Materials Database"}, "values": {"plasma_frequency_eV": 3.03, "rms_fermi_velocity_1e5_m_per_s": 4.69, "resistivity_times_mean_free_path_1e-16_ohm_m2": 26.4, "lowest_plasma_frequency_eV": 1.74, "highest_plasma_frequency_eV": 3.68, "resistivity_times_mean_free_path_along_best_axis_1e-16_ohm_m2": 18.8, "resistivity_times_mean_free_path_along_worst_axis_1e-16_ohm_m2": 73.2}, "ground_state": {"method": "r²SCAN", "program": "dft", "energy_above_hull_meV_per_atom": 2, "magnetic_order": "none"}, "notes_on_the_results": {"notes": ["The plasma frequency is 3.68 eV along b, 3.31 along a and 1.74 along c, with a root mean square of 3.03. On their own k-mesh, these sums have 0.35 states per eV and atom at the Fermi level.", "The resistivity times λ is 18.8 × 10⁻¹⁶ Ω m² along b, 21.5 along a and 73.2 along c, with a harmonic mean of 26.4."]}, "run_times": {"this_property": ["r²SCAN single point with band energies (8 atoms, 240 k-points, bands at 90 k-points): 62 s on 4 vCPUs (Intel Xeon).", "r²SCAN single point with band energies, 6 runs (8 atoms, 240 k-points): from 25 s (bands at 200 k-points) to 82 s (bands at 571 k-points) on 16 vCPUs (Intel Xeon), summing to 4.8 min.", "BoltzTraP2, band interpolation and Boltzmann transport, 4 runs (8 atoms, 4 bands): from 2 s (90 irreducible k-points) to 8 s (1,328 irreducible k-points) on 4 vCPUs (AMD EPYC), summing to 16 s.", "Together these used 82 vCPU-minutes."]}}